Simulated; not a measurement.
{"formula": "CaMgAu6", "space_group": "Pmm2", "property": "relaxed structure and formation energy", "method": {"name": "r²SCAN", "program": "dft", "known_error": "On alloys and other crystals with few anions or none in our tests, it missed measured formation enthalpies by 0.05 eV per atom and volumes by 1.5% on average. Its competing phases and elements may have used any of our builds. Put on one zero, their energies agreed within 0.13 meV per atom in nine of ten, but about one magnetic run in fifty ended in another state."}, "notes": ["A learned potential took the relaxation's first steps, and DFT finished it. No distortion of lower symmetry was looked for, except any that an order of spins or orbitals brings, so the crystal may be unstable against one.", "The values with spin–orbit coupling rest on a further run, with no atom moved. All the others leave it out.", "The hull is built from a list of measured and predicted phases of these elements, in the same method. Most of those were relaxed by a learned potential and then loosely by DFT, which in a few left the potential's cell as it was.", "In our tests the cohesive energies of 22 transition metals missed by 0.4 eV per atom on average, and a compound carries its elements' errors in proportion.", "The states at the Fermi level are averaged over about 0.1 eV.", "A label such as Au1 counts that element's sites, in the structure's order.", "The formation energy is relative to fcc Ca, hcp Mg and fcc Au.", "Our list of phases has no other structure of this formula, so none was compared."], "values": {"formation_energy_eV_per_atom": -0.477, "energy_above_hull_meV_per_atom": 40, "cohesive_energy_eV_per_atom": 3.52, "band_gap_eV": 0.0, "states_at_fermi_level_per_eV_per_atom": 0.28, "unenhanced_sommerfeld_coefficient_mJ_per_K2_per_mol_of_atoms": 0.67, "density_g_per_cm3": 13.97, "volume_Å3_per_atom": 18.52, "magnetic_order": "none", "formation_energy_with_spin_orbit_eV_per_atom": -0.473, "band_gap_with_spin_orbit_eV": 0.0, "states_at_fermi_level_with_spin_orbit_per_eV_per_atom": 0.3, "dimensions_of_bonding": 3, "is_polar": true, "nearest_neighbours_Å": {"Au–Au": 2.83, "Mg–Au": 2.9, "Ca–Au": 2.96}, "neighbours": {"Ca": "12 Au at 2.96 to 3.04 Å [anticuboctahedron]", "Mg": "12 Au at 2.90 to 2.99 Å [anticuboctahedron]", "Au1": "8 Au (2 at 2.91, 4 at 2.95 and 2 at 2.97 Å), 2 Mg at 2.94 Å and 2 Ca at 2.96 Å [anticuboctahedron]", "Au2": "8 Au (2 at 2.90, 4 at 2.97 and 2 at 3.10 Å), 2 Mg at 2.96 Å and 2 Ca at 3.04 Å [anticuboctahedron]", "Au3": "8 Au at 2.83 to 3.08 Å, 2 Mg at 2.95 Å and 2 Ca at 2.98 and 3.03 Å [anticuboctahedron]", "Au4": "8 Au at 2.85 to 3.10 Å, 2 Mg at 2.90 and 2.99 Å and 2 Ca at 3.00 Å [anticuboctahedron]"}, "lowest_mixture_of_other_formulas": [{"formula": "Ca2Au7", "space_group": "Cmcm", "share_of_atoms": 0.375, "formation_energy_eV_per_atom": -0.571, "structure_is_by_analogy": true}, {"formula": "MgAu3", "space_group": "Cmcm", "share_of_atoms": 0.333, "formation_energy_eV_per_atom": -0.408, "structure_is_from": "the Materials Project"}, {"formula": "CaMgAu5", "space_group": "I-4m2", "share_of_atoms": 0.292, "formation_energy_eV_per_atom": -0.572, "structure_is_from": "our own calculations"}], "energy_above_that_mixture_meV_per_atom": 40}, "structure": {"cell": {"a": 4.857, "b": 5.911, "c": 5.159}, "sites": [["Ca", "1a", 0, 0, 0], ["Mg", "1d", 0.5, 0.5, 0.3214], ["Au", "1b", 0, 0.5, 0.0015], ["Au", "1c", 0.5, 0, 0.353], ["Au", "2g", 0, 0.2606, 0.4947], ["Au", "2h", 0.5, 0.2585, 0.8313]], "relaxed_in": "r²SCAN", "before_relaxation": {"source": "a calculated one from the Alexandria database", "space_group": "Pmm2", "cell": {"a": 4.869, "b": 6.071, "c": 5.17}, "sites": [["Ca", "1a", 0, 0, 0], ["Mg", "1d", 0.5, 0.5, 0.3288], ["Au", "1b", 0, 0.5, 0.0026], ["Au", "1c", 0.5, 0, 0.3622], ["Au", "2g", 0, 0.2624, 0.4957], ["Au", "2h", 0.5, 0.262, 0.8365]]}}, "notes_on_the_results": {"notes": ["No lower state came from starting with parallel spins."]}, "run_times": {"relaxation_and_ground_state": ["The learned potential PET-MAD, first guess at the structure, which DFT may not use (8 atoms): 13 s on 4 vCPUs (AMD EPYC).", "r²SCAN single point, 5 runs (8 atoms): from 14 s (72 k-points, spin-polarised) to 35 s (588 k-points) on 4 vCPUs (AMD EPYC), summing to 1.8 min.", "r²SCAN relaxation, 2 runs (8 atoms, 5 steps): 12 s (256 k-points) and 20 s (588 k-points) on 16 vCPUs (AMD EPYC).", "r²SCAN single point with band energies (8 atoms, 300 k-points, bands at 270 k-points): 18 s on 16 vCPUs (AMD EPYC).", "r²SCAN single point with density of states (8 atoms, 128 k-points, 1,024-point k-mesh for the density of states): 32 s on 4 vCPUs (AMD EPYC).", "r²SCAN+SOC single point with density of states (8 atoms, 128 k-points, 1,024-point k-mesh for the density of states): 54 s on 16 vCPUs (Intel Xeon).", "Together these used 38 vCPU-minutes."]}}